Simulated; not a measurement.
{"formula": "Ni3Cu2Ga8", "space_group": "Cmmm", "property": "electric field gradients and quadrupole couplings", "method": {"name": "r²SCAN", "program": "our DFT code", "known_error": "In our tests on 74 crystals, 83 quadrupole couplings of various elements lay typically 10% from the measured ones, and within 25% four times in five, though small ones can be far off."}, "notes": ["The gradients are for atoms at rest. Vzz is the tensor's principal value of largest size. A coupling is the size of eQVzz/h, for the isotope's tabulated quadrupole moment Q (Stone, IAEA, INDC(NDS)-0833, 2021). A site's number counts its element's sites in the structure's order."], "caution": "Some of these results are doubtful; see the notes after them.", "structure": {"cell": {"a": 8.033, "b": 11.477, "c": 4.039}, "sites": [["Ni", "2a", 0, 0, 0], ["Ni", "4h", 0.2453, 0, 0.5], ["Cu", "4i", 0, 0.248, 0], ["Ga", "4j", 0, 0.1287, 0.5], ["Ga", "4j", 0, 0.3795, 0.5], ["Ga", "8p", 0.2404, 0.3765, 0]], "relaxed_in": "r²SCAN", "starting_structure": "a calculated one from the Alexandria database"}, "values": {"sites": {"Ni1": {"Vzz_1e21_V_per_m2": 1.24, "asymmetry": 0.81, "isotope": "61Ni", "quadrupole_coupling_size_MHz": 4.86, "highest_NQR_line_MHz": 2.69}, "Ni2": {"Vzz_1e21_V_per_m2": null}, "Cu": {"Vzz_1e21_V_per_m2": 0.54, "asymmetry": 0.29, "Vzz_axis": "along b", "isotope": "63Cu", "quadrupole_coupling_size_MHz": 2.86, "highest_NQR_line_MHz": 1.45}, "Ga1": {"Vzz_1e21_V_per_m2": 3.9, "asymmetry": 0.33, "isotope": "69Ga", "quadrupole_coupling_size_MHz": 16.1, "highest_NQR_line_MHz": 8.2}, "Ga2": {"Vzz_1e21_V_per_m2": -3.04, "asymmetry": 0.7, "isotope": "69Ga", "quadrupole_coupling_size_MHz": 12.6, "highest_NQR_line_MHz": 6.78}, "Ga3": {"Vzz_1e21_V_per_m2": 4.04, "asymmetry": 0.87, "isotope": "69Ga", "quadrupole_coupling_size_MHz": 16.7, "highest_NQR_line_MHz": 9.33}}}, "ground_state": {"method": "r²SCAN", "program": "our DFT code", "energy_above_hull_meV_per_atom": 47, "magnetic_order": "none"}, "notes_on_the_results": {"notes": ["In 10²¹ V/m², Vzz comes out as +0.09 (asymmetry 0.11) at Ni2. That isn't given as a value, since it changes much with the k-points.", "At Cu, a coarser mesh of k-points changes the gradient by 16%.", "By Löwdin's projections, Cu's d orbitals hold 9.67 electrons, and dxy + dx²−y² − (dxz + dyz)/2 − dz² is 0.00, with z along the axis of Vzz. These counts move charge from anions to cations, so they compare only between sites with like neighbours, and to about 0.03 electron. A positive imbalance makes Vzz more positive, but uneven p orbitals, which aren't counted, often outweigh it.", "The gradient at Ni1 is less sure than the known error says. In our repeats of gradients over 0.3 × 10²¹ V/m² that passed our other checks, our DFT code's and VASP's sizes differed by over a quarter at 17 of 48 sites of Ni and 12 of 44 of Ir, against 4% of all others.", "At Ni1, Ga1, Ga2 and Ga3, a coarser mesh of k-points may change the gradient by up to a quarter, or by 0.04 × 10²¹ V/m² where it is small.", "Where the asymmetry is near 1, Vzz's sign and axis say little."]}, "run_times": {"this_property": ["Our DFT code, r²SCAN single point with electric field gradients (13 atoms, 960 k-points): 12 s on 16 vCPUs (AMD EPYC).", "Our DFT code, r²SCAN single point with electric field gradients (13 atoms, 432 k-points): 53 s on 4 vCPUs (Intel Xeon).", "Our DFT code, r²SCAN single point (13 atoms, 432 k-points): 80 s on 4 vCPUs (Intel Xeon).", "Together these used 12 vCPU-minutes."]}}